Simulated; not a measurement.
{"formula": "C30H38S12", "space_group": "P-1", "property": "band gap", "method": {"name": "HSE06, without phonons or spin–orbit coupling, but for the values that name the coupling", "program": "dft", "known_error": ""}, "notes": ["Coordinates of k are in the reciprocal axes of the conventional cell."], "structure": {"cell": {"a": 5.315, "b": 8.787, "c": 18.527, "alpha": 77.66, "beta": 84.94, "gamma": 84.6}, "sites": [["C", "2i", 0.0404, 0.3925, 0.1068], ["C", "2i", 0.076, 0.083, 0.303], ["C", "2i", -0.0193, 0.1998, 0.7359], ["C", "2i", 0.098, 0.2683, 0.0604], ["C", "2i", 0.0696, 0.6515, 0.4669], ["C", "2i", 0.1411, 0.2296, 0.272], ["C", "2i", 0.1414, 0.3697, 0.4831], ["C", "2i", 0.1143, 0.1224, 0.805], ["C", "2i", 0.14, 0.7709, 0.9695], ["C", "2i", 0.2096, 0.5204, 0.4498], ["C", "2i", 0.2692, 0.4319, 0.141], ["C", "2i", 0.2541, 0.7324, 0.6387], ["C", "2i", 0.2803, 0.2333, 0.8284], ["C", "2i", 0.4384, 0.151, 0.8921], ["C", "2i", 0.4549, 0.6703, 0.6019], ["H", "2i", -0.0257, 0.0817, 0.8503], ["H", "2i", 0.1324, 0.6932, 0.2569], ["H", "2i", 0.0403, 0.4997, 0.9278], ["H", "2i", 0.1252, 0.7677, 0.4417], ["H", "2i", 0.0982, 0.8558, 1.0051], ["H", "2i", 0.1055, 0.6445, 0.849], ["H", "2i", 0.1876, 0.1631, 0.0943], ["H", "2i", 0.226, 0.5341, 0.166], ["H", "2i", 0.1164, 0.2326, 0.6883], ["H", "2i", 0.238, 0.3086, 0.0148], ["H", "2i", 0.1614, 0.3317, 0.844], ["H", "2i", 0.2357, 0.6664, 1.0022], ["H", "2i", 0.2317, 0.019, 0.7945], ["H", "2i", 0.2746, 0.8198, 0.9244], ["H", "2i", 0.3191, 0.1049, 0.9416], ["H", "2i", 0.4284, 0.4575, 0.0997], ["H", "2i", 0.4044, 0.2851, 0.7809], ["H", "2i", 0.4369, 0.7705, 0.093], ["H", "2i", 0.4442, 0.9473, 0.1236], ["S", "2i", 0.0352, 0.6163, 0.696], ["S", "2i", 0.2549, 0.9149, 0.2888], ["S", "2i", 0.1804, 0.9342, 0.6298], ["S", "2i", 0.3414, 0.2137, 0.4616], ["S", "2i", 0.4037, 0.2712, 0.2101], ["S", "2i", 0.4785, 0.5322, 0.3879]], "relaxed_in": "r²SCAN+rVV10", "starting_structure": "a measured one from the Crystallography Open Database"}, "values": {"band_gap_eV": 2.35, "gap_type": "direct", "valence_top_at": "Γ", "conduction_bottom_at": "Γ", "least_direct_gap_eV": 2.35, "band_gap_with_spin_orbit_eV": 2.35}, "ground_state": {"method": "r²SCAN+rVV10", "program": "dft", "energy_above_hull_meV_per_atom": 130, "band_gap_eV": 1.58, "magnetic_order": "none"}, "notes_on_the_results": {"notes": ["The conduction bands are as low at a point near k = (0.18, 0.13, 0.19), to within 0.01 eV.", "Spin–orbit coupling doesn't change the gap in r²SCAN on this structure, and so is taken not to change HSE06's.", "The remaining notes are on the crystal's structure and ground state.", "Its volume ends 7% smaller than in the measured structure from which it began. The calculation leaves out thermal and zero-point expansion."]}, "run_times": {"this_property": ["HSE06 single point with band energies (80 atoms, 12 k-points, bands at 8 k-points): 71 s on 32 vCPUs (Intel Xeon).", "r²SCAN single point, 2 runs (80 atoms): 17 s (12 k-points) and 22 s (48 k-points) on 16 vCPUs.", "r²SCAN single point with band energies, 2 runs (80 atoms, 12 k-points): 25 s (bands at 63 k-points) and 34 s (bands at 24 k-points) on 16 vCPUs.", "r²SCAN+SOC single point with band energies (80 atoms, 12 k-points, with a search for the band edges over many further k-points): 33 s on 16 vCPUs (AMD EPYC).", "Together these used 73 vCPU-minutes.", "Of these, the runs added for a study of the band edges with spin–orbit coupling (methods run: r²SCAN, r²SCAN+SOC) used 35 vCPU-minutes.", "A calculation may also rest on runs that weren't added for it."]}}